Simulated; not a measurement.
{"material": "MoSi₂ on InAlP₂(001)", "family": "semiconductors under one contact", "design": {"semiconductor": "InAlP2", "face": "(001)", "contact": "MoSi2"}, "name": "MoSi₂ on InAlP₂(001)", "semiconductor": "InAlP2", "semiconductor_face": "(001)", "contact": "MoSi2", "contact_structure": "MoSi₂ type", "contact_space_group": "I4/mmm", "spin": "none, so any magnetic order is left out", "terminating_element": null, "segregated_element": null, "method": "Periodic cells of alternating semiconductor and contact, each with two interfaces and its own orientation of the contact, which takes the strain. The learned potential PET-MAD chose each cell's endings and arrangement. Our DFT code then relaxed all but the semiconductor's middle in r²SCAN (PAW, 480 eV). A barrier joins r²SCAN's Fermi level to the bulk's HSE06 band edges through the electrostatic potential in that middle, with spin–orbit coupling in the valence edge. It and the interface energy are means of the cell's two interfaces. The interface energy is against the bulk semiconductor and the strained contact, whose strain energy is the learned potential's, at the chemical potentials given, which are in the middle of any range that is left free, and against the pure element for any added atoms. That with no reservoir has each cell at the potentials that favour it least, of those that the two crystals allow with the difference between the two mixed elements held as given. A relaxation has settled once its forces are under 0.12 eV/Å and the next step promises under 0.03 eV, or once they are under 0.35 eV/Å and two steps have gained under 0.03 eV.", "check_against_measurements": {"summary": "The calculated electron barriers were compared with 84 published values, for cleanly laid metals and a few silicides on 16 semiconductors, and their difference between two semiconductors under one contact was 0.42 eV off (root mean square), or 0.38 eV without two partly finished cases. Diamond, SiC, GaN and ZnO were then set aside, as their barriers had been 0.6 to 1.2 eV off in separate checks of changing the contact, and on the other eleven it was 0.30 eV off, against 0.58 eV for predicting none, with barriers that were 0.16 eV too low on average, and nearly 0.4 eV on ZnS, ZnTe and CdTe. The difference between two contacts on one III–V crystal was worse than predicting none, and so was that between two nitrides or other such compounds on Si or Ge. On Ge, counting a later comparison, six of the seven contacts that were calculated under 0.35 eV measure 0.49 to 0.60. The ordered alloys, InAs, GaSb, AlSb, AlP, BP, BAs, BeTe, CdSe, the polar faces of CdS, compound contacts on any of these but Si and Ge, hole barriers, interface energies and the effect of changing the face are unchecked.", "properties": {"electron barrier": {"bar": "missed, with an error in a change of 0.42 eV, against a bar of 0.40 and 1.50 for predicting no change, once two partly finished cases are counted", "least_change_taken_as_resolved": "0.45 eV"}}, "failed": {"a barrier's change between two contacts on one III–V crystal": "an error in a change of 0.22 eV, against a bar of 0.40 and 0.17 for predicting no change", "a barrier's change between two nitrides or other such compounds on Si or Ge": "an error in a change of 0.36 eV, against a bar of 0.40 and 0.26 for predicting no change"}}, "notes": ["every interface is clean and at 0 K; the search lets the outer 3 to 4 Å of each crystal mix, which for a reactive metal can take up most or all of the contact, as that may be only 11 Å thick", "the search is short and can miss the lowest arrangement, and the barriers have no image lowering or band bending", "the k-mesh is shifted to leave out the zone's centre, so states at a band's very edge aren't sampled; a negative barrier means that the Fermi level lies in the band, and its size is rough", "VASP supplied the band edges' small steps from the k-mesh to the true extrema, and the spin–orbit shift", "the two mixed elements' chemical potentials differ as the energies of formation of InP and AlP do, or as nearly as the contact allows", "InAlP₂ is an ordered crystal, which stands for the alloy with equal parts"], "caution": "Some of these results are doubtful; see the notes after them.", "electron_barrier_eV": 1.22, "hole_barrier_eV": 1.01, "hse06_band_gap_eV": 2.23, "interface_energy_J_per_m2": 1.76, "interface_energy_with_no_reservoir_J_per_m2": 2.38, "values_are": "means over the cells", "cells_without_a_result": 0, "barrier_standard_error_eV": 0.1, "barrier_standard_error_is": "from the 0.14 eV by which such a contact's cells usually scatter", "chemical_potentials_against_the_elements_eV": {"In": -0.36, "Al": -1.1, "P": -0.36, "Mo": -0.71, "Si": -0.35}, "cells": [{"contact_face": "(001)", "contact_strains_percent": [-0.9, -0.9], "area_angstrom2": 80.5, "formula": "Al20In20Mo32P47Si49", "electron_barrier_eV": 1.25, "hole_barrier_eV": 0.98, "interface_energy_J_per_m2": 1.71, "rough_electron_barriers_at_the_semiconductors_upper_and_lower_faces_from_the_field_in_its_middle_eV": [1.42, 1.08], "k_mesh": [4, 4, 1], "largest_force_eV_per_angstrom": 0.084, "relaxation_settled": true, "thickest_mixed_layer_angstrom": 0.7, "contact_atoms": 81, "contact_atoms_over_3.6_angstrom_from_the_semiconductors": 49, "structure_from_the_learned_potential": {"lattice_angstrom": [[4.012, 8.024, 0.0], [-8.024, 4.012, 0.0], [1.969, -4.936, 37.538]], "species": ["Si", "Si", "Si", "Si", "Si", "Si", "Si", "Si", "Si", "Si", "Si", "Si", "Si", "Si", "Si", "Si", "Mo", "Mo", "Mo", "Mo", "Mo", "Mo", "Mo", "Mo", "P", "P", "P", "P", "P", "P", "P", "In", "In", "In", "In", "In", "P", "P", "P", "P", "P", "Al", "Al", "Al", "Al", "Al", "P", "P", "P", "P", "P", "In", "In", "In", "In", "In", "P", "P", "P", "P", "P", "Al", "Al", "Al", "Al", "Al", "P", "P", "P", "P", "P", "In", "In", "In", "In", "In", "P", "P", "P", "P", "P", "Al", "Al", "Al", "Al", "Al", "P", "P", "P", "P", "P", "In", "In", "In", "In", "In", "P", "P", "P", "P", "P", "Al", "Al", "Al", "P", "Si", "Al", "Al", "P", "P", "P", "P", "Mo", "Mo", "Mo", "Mo", "Mo", "Mo", "Mo", "Mo", "Si", "Si", "Si", "Si", "Si", "Si", "Si", "Si", "Si", "Si", "Si", "Si", "Si", "Si", "Si", "Si", "Mo", "Mo", "Mo", "Mo", "Mo", "Mo", "Mo", "Mo", "Si", "Si", "Si", "Si", "Si", "Si", "Si", "Si", "Si", "Si", "Si", "Si", "Si", "Si", "Si", "Si", "Mo", "Mo", "Mo", "Mo", "Mo", "Mo", "Mo", "Mo"], "cartesian_positions_angstrom": [[-1.571, 10.007, -15.75], [-2.582, 2.984, -15.757], [2.446, 7.996, -15.753], [-0.564, 6.99, -15.749], [-6.578, 5.004, -15.739], [0.445, 3.979, -15.738], [-3.586, 5.994, -15.734], [-4.571, 8.993, -15.732], [1.453, 5.977, -14.477], [-1.573, 4.982, -14.478], [-0.566, 1.979, -14.47], [0.428, 9.001, -14.468], [-2.56, 7.998, -14.456], [-3.556, 11.013, -14.445], [-4.601, 3.988, -14.441], [-5.582, 7.004, -14.306], [-3.491, 5.934, -13.194], [-4.518, 9.092, -13.178], [2.425, 8.009, -13.18], [0.34, 4.015, -13.169], [-2.594, 2.957, -13.159], [-0.558, 7.003, -13.137], [-6.613, 4.951, -13.088], [-1.557, 10.004, -13.068], [1.474, 5.886, -11.965], [-0.604, 2.016, -11.958], [0.455, 8.962, -11.942], [-1.583, 4.966, -11.914], [-3.597, 11.036, -11.894], [-4.556, 4.017, -11.896], [-2.615, 7.917, -11.871], [-6.139, 5.682, -10.252], [-1.95, 9.951, -9.988], [-2.021, 6.245, -9.718], [-1.92, 1.425, -9.654], [2.022, 6.609, -9.586], [-4.188, 6.028, -8.444], [-4.016, 2.036, -8.308], [-3.919, 9.988, -8.288], [0.153, 1.992, -8.285], [-0.026, 6.06, -8.184], [-4.02, 4.055, -7.053], [-4.061, 7.988, -7.03], [-3.926, 12.023, -6.978], [0.002, 3.991, -6.991], [-0.034, 8.079, -6.928], [-5.965, 4.011, -5.675], [1.996, 4.016, -5.693], [2.038, 8.03, -5.716], [-2.022, 4.009, -5.728], [-2.061, 8.018, -5.691], [-2.006, 10.03, -4.14], [-6.018, 6.018, -4.14], [2.006, 6.018, -4.14], [-2.006, 2.006, -4.14], [-2.006, 6.018, -4.14], [0.0, 10.03, -2.588], [-4.012, 6.018, -2.588], [-4.012, 10.03, -2.588], [0.0, 2.006, -2.588], [0.0, 6.018, -2.588], [-4.012, 4.012, -1.294], [-4.012, 8.024, -1.294], [0.0, 0.0, -1.294], [0.0, 4.012, -1.294], [0.0, 8.024, -1.294], [-6.018, 4.012, 0.0], [2.006, 4.012, 0.0], [2.006, 8.024, 0.0], [-2.006, 4.012, 0.0], [-2.006, 8.024, 0.0], [-2.006, 10.03, 1.552], [-6.018, 6.018, 1.552], [2.006, 6.018, 1.552], [-2.006, 2.006, 1.552], [-2.006, 6.018, 1.552], [0.0, 10.03, 3.104], [-4.012, 6.018, 3.104], [-4.012, 10.03, 3.104], [0.0, 2.006, 3.104], [0.0, 6.018, 3.104], [-4.012, 4.012, 4.398], [-4.012, 8.024, 4.398], [0.0, 0.0, 4.398], [0.0, 4.012, 4.398], [0.0, 8.024, 4.398], [-6.015, 3.954, 5.708], [2.037, 4.041, 5.668], [2.007, 7.974, 5.642], [-2.022, 4.061, 5.673], [-2.027, 7.966, 5.761], [-1.926, 1.984, 7.118], [-6.127, 6.022, 7.176], [2.034, 6.023, 7.275], [-2.009, 9.971, 7.332], [-2.014, 5.963, 7.4], [-0.039, 2.519, 8.63], [0.12, 9.781, 8.697], [-4.167, 5.857, 8.837], [0.092, 5.918, 8.854], [-4.05, 10.418, 8.877], [0.045, 0.579, 9.824], [-4.109, 3.746, 9.866], [0.2, 7.871, 10.186], [-2.02, 7.75, 10.935], [-4.028, 6.879, 10.947], [0.452, 5.151, 11.123], [-4.615, 9.891, 11.141], [-1.656, 0.951, 11.481], [-2.473, 4.108, 11.502], [-6.63, 6.03, 11.503], [-5.686, 3.02, 11.513], [-5.634, 7.977, 12.662], [-7.598, 4.098, 12.71], [-4.635, 5.022, 12.722], [1.439, 7.124, 12.72], [-1.649, 6.039, 12.732], [-0.616, 3.006, 12.736], [-3.547, 2.147, 12.763], [-2.584, 9.167, 12.797], [-0.565, 8.09, 13.889], [0.396, 5.074, 13.891], [-4.648, 10.062, 13.914], [-3.624, 7.085, 13.938], [-1.604, 1.045, 14.038], [-6.614, 6.056, 14.036], [-2.606, 4.069, 14.043], [-5.605, 3.057, 14.056], [-5.618, 8.085, 15.282], [-1.594, 6.094, 15.29], [1.39, 7.058, 15.289], [-0.595, 3.073, 15.306], [-3.608, 2.052, 15.315], [-2.61, 9.072, 15.314], [-4.604, 5.078, 15.316], [-7.634, 4.041, 15.322], [-0.597, 8.078, 16.613], [0.402, 5.067, 16.603], [-4.623, 10.077, 16.61], [-3.613, 7.074, 16.605], [-2.604, 4.067, 16.625], [-1.604, 1.055, 16.621], [-6.618, 6.07, 16.614], [-5.613, 3.066, 16.631], [1.402, 7.073, 17.883], [-5.619, 8.076, 17.88], [-2.608, 9.079, 17.886], [-1.602, 6.074, 17.884], [-0.602, 3.063, 17.891], [-7.625, 4.062, 17.894], [-4.611, 5.068, 17.894], [-3.608, 2.06, 17.902], [-0.602, 8.079, 19.208], [0.399, 5.07, 19.204], [-4.617, 10.082, 19.203], [-3.609, 7.074, 19.204], [-2.605, 4.066, 19.218], [-1.607, 1.056, 19.218], [-6.621, 6.069, 19.21], [-5.616, 3.061, 19.217], [-2.607, 9.078, 20.5], [-1.599, 6.075, 20.502], [1.397, 7.073, 20.505], [-5.621, 8.076, 20.499], [-4.612, 5.067, 20.499], [-3.611, 2.058, 20.52], [-0.599, 3.064, 20.505], [-7.624, 4.063, 20.496]]}, "structure_relaxed_in_r2scan": {"lattice_angstrom": [[4.012, 8.024, 0.0], [-8.024, 4.012, 0.0], [2.032, -4.908, 37.569]], "species": ["Si", "Si", "Si", "Si", "Si", "Si", "Si", "Si", "Si", "Si", "Si", "Si", "Si", "Si", "Si", "Si", "Mo", "Mo", "Mo", "Mo", "Mo", "Mo", "Mo", "Mo", "P", "P", "P", "P", "P", "P", "P", "In", "In", "In", "In", "In", "P", "P", "P", "P", "P", "Al", "Al", "Al", "Al", "Al", "P", "P", "P", "P", "P", "In", "In", "In", "In", "In", "P", "P", "P", "P", "P", "Al", "Al", "Al", "Al", "Al", "P", "P", "P", "P", "P", "In", "In", "In", "In", "In", "P", "P", "P", "P", "P", "Al", "Al", "Al", "Al", "Al", "P", "P", "P", "P", "P", "In", "In", "In", "In", "In", "P", "P", "P", "P", "P", "Al", "Al", "Al", "P", "Si", "Al", "Al", "P", "P", "P", "P", "Mo", "Mo", "Mo", "Mo", "Mo", "Mo", "Mo", "Mo", "Si", "Si", "Si", "Si", "Si", "Si", "Si", "Si", "Si", "Si", "Si", "Si", "Si", "Si", "Si", "Si", "Mo", "Mo", "Mo", "Mo", "Mo", "Mo", "Mo", "Mo", "Si", "Si", "Si", "Si", "Si", "Si", "Si", "Si", "Si", "Si", "Si", "Si", "Si", "Si", "Si", "Si", "Mo", "Mo", "Mo", "Mo", "Mo", "Mo", "Mo", "Mo"], "cartesian_positions_angstrom": [[-1.614, 9.994, -15.741], [-2.617, 2.969, -15.748], [2.41, 7.974, -15.74], [-0.606, 6.968, -15.747], [-6.613, 4.985, -15.731], [0.405, 3.966, -15.743], [-3.621, 5.979, -15.742], [-4.616, 8.98, -15.734], [1.426, 5.967, -14.452], [-1.616, 4.961, -14.463], [-0.613, 1.949, -14.453], [0.398, 8.981, -14.437], [-2.588, 7.988, -14.438], [-3.606, 10.997, -14.416], [-4.622, 3.977, -14.427], [-5.615, 6.982, -14.338], [-3.529, 5.938, -13.199], [-4.584, 9.04, -13.156], [2.402, 7.977, -13.124], [0.293, 4.006, -13.162], [-2.633, 2.931, -13.094], [-0.596, 6.984, -13.079], [-6.641, 4.947, -13.077], [-1.624, 9.979, -13.014], [1.434, 5.8, -11.935], [-0.575, 2.018, -11.968], [0.373, 8.974, -11.925], [-1.61, 4.93, -11.886], [-3.618, 10.988, -11.893], [-4.602, 4.082, -11.886], [-2.641, 7.912, -11.817], [-6.115, 5.704, -10.149], [-1.896, 9.901, -9.988], [-1.942, 6.296, -9.727], [-1.936, 1.454, -9.716], [2.092, 6.614, -9.604], [-4.108, 6.035, -8.441], [-3.991, 2.024, -8.304], [-3.872, 10.006, -8.286], [0.112, 1.999, -8.288], [0.038, 6.056, -8.195], [-3.993, 4.057, -7.052], [-4.037, 7.998, -7.026], [-3.922, 12.029, -6.981], [0.022, 3.999, -6.987], [-0.006, 8.066, -6.933], [-5.954, 4.017, -5.682], [2.014, 4.013, -5.692], [2.05, 8.029, -5.704], [-2.003, 4.015, -5.72], [-2.037, 8.018, -5.691], [-2.006, 10.03, -4.14], [-6.018, 6.018, -4.14], [2.006, 6.018, -4.14], [-2.006, 2.006, -4.14], [-2.006, 6.018, -4.14], [0.0, 10.03, -2.588], [-4.012, 6.018, -2.588], [-4.012, 10.03, -2.588], [0.0, 2.006, -2.588], [0.0, 6.018, -2.588], [-4.012, 4.012, -1.294], [-4.012, 8.024, -1.294], [0.0, 0.0, -1.294], [0.0, 4.012, -1.294], [0.0, 8.024, -1.294], [-6.018, 4.012, 0.0], [2.006, 4.012, 0.0], [2.006, 8.024, 0.0], [-2.006, 4.012, 0.0], [-2.006, 8.024, 0.0], [-2.006, 10.03, 1.552], [-6.018, 6.018, 1.552], [2.006, 6.018, 1.552], [-2.006, 2.006, 1.552], [-2.006, 6.018, 1.552], [0.0, 10.03, 3.104], [-4.012, 6.018, 3.104], [-4.012, 10.03, 3.104], [0.0, 2.006, 3.104], [0.0, 6.018, 3.104], [-4.012, 4.012, 4.398], [-4.012, 8.024, 4.398], [0.0, 0.0, 4.398], [0.0, 4.012, 4.398], [0.0, 8.024, 4.398], [-6.024, 3.953, 5.707], [2.022, 4.05, 5.657], [2.005, 8.004, 5.66], [-2.022, 4.03, 5.692], [-2.017, 7.974, 5.749], [-1.934, 1.986, 7.194], [-6.18, 6.038, 7.141], [2.021, 6.029, 7.253], [-1.99, 9.968, 7.321], [-2.001, 5.967, 7.363], [-0.014, 2.447, 8.735], [0.093, 9.784, 8.776], [-4.194, 5.862, 8.723], [0.084, 5.89, 8.844], [-4.05, 10.323, 8.85], [0.108, 0.431, 9.818], [-4.116, 3.818, 9.846], [0.103, 7.822, 10.202], [-2.142, 7.679, 10.929], [-4.223, 6.859, 10.802], [0.507, 5.183, 11.096], [-4.579, 9.755, 11.088], [-1.627, 0.928, 11.458], [-2.501, 4.168, 11.502], [-6.569, 6.056, 11.46], [-5.715, 3.044, 11.479], [-5.631, 7.992, 12.662], [-7.573, 4.128, 12.648], [-4.602, 5.036, 12.66], [1.45, 7.13, 12.715], [-1.578, 6.052, 12.743], [-0.612, 3.01, 12.692], [-3.54, 2.174, 12.76], [-2.561, 9.158, 12.791], [-0.533, 8.114, 13.928], [0.418, 5.083, 13.916], [-4.617, 10.072, 13.914], [-3.594, 7.079, 13.932], [-1.603, 1.068, 14.022], [-6.591, 6.063, 14.012], [-2.581, 4.093, 14.035], [-5.58, 3.072, 14.041], [-5.592, 8.093, 15.29], [-1.569, 6.102, 15.303], [1.424, 7.071, 15.293], [-0.574, 3.082, 15.304], [-3.585, 2.075, 15.318], [-2.595, 9.08, 15.318], [-4.582, 5.094, 15.32], [-7.616, 4.057, 15.32], [-0.576, 8.094, 16.611], [0.428, 5.074, 16.616], [-4.601, 10.093, 16.611], [-3.592, 7.082, 16.604], [-2.584, 4.08, 16.634], [-1.582, 1.07, 16.627], [-6.599, 6.078, 16.61], [-5.591, 3.083, 16.632], [1.426, 7.085, 17.893], [-5.598, 8.086, 17.889], [-2.587, 9.091, 17.892], [-1.578, 6.083, 17.893], [-0.582, 3.075, 17.899], [-7.606, 4.073, 17.897], [-4.589, 5.079, 17.903], [-3.584, 2.074, 17.909], [-0.58, 8.089, 19.241], [0.422, 5.079, 19.234], [-4.593, 10.093, 19.236], [-3.587, 7.084, 19.236], [-2.582, 4.082, 19.249], [-1.583, 1.068, 19.244], [-6.6, 6.078, 19.237], [-5.597, 3.073, 19.242], [-2.59, 9.085, 20.538], [-1.578, 6.088, 20.547], [1.422, 7.077, 20.542], [-5.6, 8.085, 20.55], [-4.593, 5.084, 20.535], [-3.59, 2.071, 20.557], [-0.572, 3.079, 20.546], [-7.599, 4.073, 20.533]]}}, {"contact_face": "(112)", "contact_strains_percent": [-0.7, -0.9], "area_angstrom2": 80.5, "formula": "Al20In20Mo28P47Si50", "electron_barrier_eV": 1.19, "hole_barrier_eV": 1.04, "interface_energy_J_per_m2": 1.81, "k_mesh": [4, 4, 1], "largest_force_eV_per_angstrom": 0.063, "relaxation_settled": true, "thickest_mixed_layer_angstrom": 0.4, "contact_atoms": 78, "contact_atoms_over_3.6_angstrom_from_the_semiconductors": 48, "structure_from_the_learned_potential": {"lattice_angstrom": [[4.012, 8.024, 0.0], [-8.024, 4.012, 0.0], [4.367, 2.307, 37.365]], "species": ["Si", "Si", "Si", "Si", "Si", "Si", "Si", "Si", "Mo", "Mo", "Mo", "Mo", "Si", "Si", "Si", "Si", "Si", "Si", "Si", "Mo", "Mo", "Mo", "Mo", "P", "P", "P", "P", "P", "P", "In", "In", "In", "In", "In", "P", "P", "P", "P", "P", "Al", "Al", "Al", "Al", "Al", "P", "P", "P", "P", "P", "In", "In", "In", "In", "In", "P", "P", "P", "P", "P", "Al", "Al", "Al", "Al", "Al", "P", "P", "P", "P", "P", "In", "In", "In", "In", "In", "P", "P", "P", "P", "P", "Al", "Al", "Al", "Al", "Al", "P", "P", "P", "P", "P", "In", "In", "In", "In", "In", "P", "P", "P", "P", "P", "Al", "Al", "Al", "Al", "Al", "P", "P", "P", "P", "P", "Si", "Si", "Si", "P", "Mo", "Mo", "Mo", "Mo", "Si", "Si", "Si", "Si", "Si", "Si", "Si", "Si", "Mo", "Mo", "Mo", "Mo", "Si", "Si", "Si", "Si", "Si", "Si", "Si", "Si", "Mo", "Mo", "Mo", "Mo", "Si", "Si", "Si", "Si", "Si", "Si", "Si", "Si", "Mo", "Mo", "Mo", "Mo", "Si", "Si", "Si", "Si", "Si", "Si", "Si", "Si", "Mo", "Mo", "Mo", "Mo"], "cartesian_positions_angstrom": [[-1.962, 3.928, -15.719], [-5.97, 5.948, -15.676], [-3.966, 9.952, -15.665], [0.055, 7.935, -15.634], [1.546, 5.898, -15.025], [-2.457, 7.889, -15.002], [-0.474, 1.928, -15.008], [-4.468, 3.947, -14.989], [-2.964, 1.963, -14.444], [-6.988, 3.948, -14.395], [-0.96, 5.885, -14.378], [-4.946, 7.939, -14.306], [-1.565, 9.96, -13.88], [2.504, 7.939, -13.796], [0.555, 3.897, -13.638], [-3.443, 5.919, -13.598], [-1.922, 3.86, -13.149], [-5.983, 5.903, -13.081], [-3.906, 10.045, -12.928], [-0.466, 1.811, -12.492], [1.644, 5.945, -12.472], [-4.509, 3.853, -12.447], [-2.378, 8.02, -12.412], [-0.108, 9.344, -12.265], [-0.581, 6.482, -12.116], [-6.986, 3.89, -11.852], [-4.834, 8.111, -11.807], [1.792, 8.279, -11.47], [-2.435, 3.849, -10.996], [-5.743, 6.008, -10.264], [-2.076, 9.655, -10.079], [-2.026, 6.151, -9.867], [1.996, 6.098, -9.719], [-1.978, 1.886, -9.438], [0.267, 2.009, -8.378], [-4.05, 6.065, -8.309], [-3.944, 10.061, -8.303], [-0.174, 9.988, -8.262], [-0.052, 6.049, -8.233], [-4.032, 4.02, -7.029], [-7.944, 4.052, -7.014], [0.022, 3.993, -7.017], [-4.037, 8.058, -6.996], [-0.03, 8.033, -6.922], [-5.988, 4.015, -5.676], [2.0, 4.022, -5.689], [2.047, 8.035, -5.721], [-2.007, 3.995, -5.735], [-2.046, 8.015, -5.67], [-2.006, 10.03, -4.14], [-6.018, 6.018, -4.14], [2.006, 6.018, -4.14], [-2.006, 2.006, -4.14], [-2.006, 6.018, -4.14], [0.0, 10.03, -2.588], [-4.012, 6.018, -2.588], [-4.012, 10.03, -2.588], [0.0, 2.006, -2.588], [0.0, 6.018, -2.588], [-4.012, 4.012, -1.294], [-4.012, 8.024, -1.294], [0.0, 0.0, -1.294], [0.0, 4.012, -1.294], [0.0, 8.024, -1.294], [-6.018, 4.012, 0.0], [2.006, 4.012, 0.0], [2.006, 8.024, 0.0], [-2.006, 4.012, 0.0], [-2.006, 8.024, 0.0], [-2.006, 10.03, 1.552], [-6.018, 6.018, 1.552], [2.006, 6.018, 1.552], [-2.006, 2.006, 1.552], [-2.006, 6.018, 1.552], [0.0, 10.03, 3.104], [-4.012, 6.018, 3.104], [-4.012, 10.03, 3.104], [0.0, 2.006, 3.104], [0.0, 6.018, 3.104], [-4.012, 4.012, 4.398], [-4.012, 8.024, 4.398], [0.0, 0.0, 4.398], [0.0, 4.012, 4.398], [0.0, 8.024, 4.398], [-6.003, 3.966, 5.657], [2.019, 4.063, 5.701], [1.985, 8.017, 5.686], [-2.01, 4.026, 5.718], [-2.011, 7.978, 5.714], [-5.869, 5.999, 7.136], [-2.058, 10.002, 7.233], [-2.093, 1.993, 7.246], [1.949, 6.064, 7.302], [-1.969, 6.003, 7.337], [0.084, 2.008, 8.521], [-4.043, 10.125, 8.817], [-0.101, 9.936, 8.826], [-3.996, 5.958, 8.862], [0.009, 6.009, 8.989], [-7.882, 4.194, 9.979], [0.074, 3.818, 10.023], [-4.149, 8.076, 10.026], [-4.046, 3.886, 10.196], [-0.121, 8.024, 10.348], [-1.92, 0.942, 11.155], [-1.908, 3.269, 11.181], [-6.006, 7.778, 11.384], [-2.285, 8.152, 11.441], [-6.061, 4.21, 11.554], [0.859, 5.425, 12.514], [-2.737, 6.111, 12.505], [3.557, 8.151, 12.657], [-0.444, 10.167, 12.768], [-2.914, 10.206, 13.156], [-5.181, 6.091, 13.168], [0.897, 8.152, 13.256], [-1.208, 4.249, 13.295], [0.358, 2.269, 13.723], [-3.657, 4.142, 13.78], [-1.586, 8.158, 13.853], [2.622, 6.17, 13.875], [-4.138, 8.126, 14.358], [-2.102, 2.173, 14.467], [-6.122, 4.196, 14.515], [-0.186, 6.23, 14.573], [1.372, 4.192, 15.121], [-2.653, 6.194, 15.151], [3.393, 8.175, 15.161], [-0.623, 10.161, 15.194], [-5.152, 6.206, 15.744], [-3.11, 10.184, 15.764], [-1.143, 4.183, 15.816], [0.905, 8.201, 15.828], [-1.635, 8.176, 16.475], [2.385, 6.176, 16.453], [-3.654, 4.168, 16.443], [0.374, 2.174, 16.42], [-2.126, 2.178, 17.116], [-6.148, 4.187, 17.107], [-0.117, 6.194, 17.132], [-4.134, 8.197, 17.086], [-2.629, 6.202, 17.75], [1.39, 4.195, 17.718], [-0.614, 10.22, 17.784], [3.399, 8.216, 17.76], [0.886, 8.202, 18.438], [-3.13, 10.204, 18.414], [-1.12, 4.188, 18.419], [-5.14, 6.196, 18.402], [0.388, 2.194, 19.067], [-3.626, 4.2, 19.071], [2.397, 6.209, 19.058], [-1.618, 8.216, 19.076], [-0.103, 6.223, 19.731], [-4.123, 8.228, 19.706], [-2.109, 2.212, 19.728], [-6.123, 4.218, 19.721], [3.406, 8.224, 20.38], [-0.611, 10.226, 20.401], [1.387, 4.196, 20.366], [-2.625, 6.216, 20.366], [-5.119, 6.221, 21.004], [-1.117, 4.216, 21.01], [-3.109, 10.233, 21.03], [0.894, 8.234, 21.045]]}, "structure_relaxed_in_r2scan": {"lattice_angstrom": [[4.012, 8.024, 0.0], [-8.024, 4.012, 0.0], [4.265, 2.303, 37.279]], "species": ["Si", "Si", "Si", "Si", "Si", "Si", "Si", "Si", "Mo", "Mo", "Mo", "Mo", "Si", "Si", "Si", "Si", "Si", "Si", "Si", "Mo", "Mo", "Mo", "Mo", "P", "P", "P", "P", "P", "P", "In", "In", "In", "In", "In", "P", "P", "P", "P", "P", "Al", "Al", "Al", "Al", "Al", "P", "P", "P", "P", "P", "In", "In", "In", "In", "In", "P", "P", "P", "P", "P", "Al", "Al", "Al", "Al", "Al", "P", "P", "P", "P", "P", "In", "In", "In", "In", "In", "P", "P", "P", "P", "P", "Al", "Al", "Al", "Al", "Al", "P", "P", "P", "P", "P", "In", "In", "In", "In", "In", "P", "P", "P", "P", "P", "Al", "Al", "Al", "Al", "Al", "P", "P", "P", "P", "P", "Si", "Si", "Si", "P", "Mo", "Mo", "Mo", "Mo", "Si", "Si", "Si", "Si", "Si", "Si", "Si", "Si", "Mo", "Mo", "Mo", "Mo", "Si", "Si", "Si", "Si", "Si", "Si", "Si", "Si", "Mo", "Mo", "Mo", "Mo", "Si", "Si", "Si", "Si", "Si", "Si", "Si", "Si", "Mo", "Mo", "Mo", "Mo", "Si", "Si", "Si", "Si", "Si", "Si", "Si", "Si", "Mo", "Mo", "Mo", "Mo"], "cartesian_positions_angstrom": [[-1.806, 3.873, -15.638], [-5.809, 5.893, -15.607], [-3.819, 9.884, -15.602], [0.214, 7.873, -15.575], [1.686, 5.85, -14.961], [-2.293, 7.825, -14.946], [-0.319, 1.867, -14.966], [-4.312, 3.888, -14.955], [-2.812, 1.891, -14.367], [-6.837, 3.872, -14.311], [-0.815, 5.82, -14.334], [-4.797, 7.866, -14.26], [-1.442, 9.87, -13.81], [2.657, 7.842, -13.729], [0.706, 3.817, -13.564], [-3.313, 5.852, -13.537], [-1.754, 3.782, -13.08], [-5.813, 5.841, -12.983], [-3.772, 9.97, -12.817], [-0.335, 1.729, -12.452], [1.771, 5.839, -12.424], [-4.331, 3.753, -12.452], [-2.283, 7.891, -12.368], [0.006, 9.248, -12.212], [-0.526, 6.243, -12.041], [-6.796, 3.812, -11.74], [-4.75, 7.974, -11.782], [1.908, 8.199, -11.464], [-2.362, 3.832, -10.931], [-5.92, 6.066, -10.195], [-2.059, 9.587, -10.083], [-2.075, 6.22, -9.857], [2.001, 6.103, -9.677], [-1.97, 1.779, -9.447], [0.221, 2.014, -8.305], [-4.102, 6.036, -8.342], [-3.923, 10.042, -8.302], [-0.17, 9.977, -8.281], [-0.077, 6.048, -8.235], [-4.037, 4.002, -7.042], [-7.94, 4.017, -6.993], [0.001, 4.02, -6.991], [-4.052, 8.035, -7.004], [-0.035, 8.029, -6.928], [-5.982, 4.013, -5.667], [1.992, 4.023, -5.683], [2.039, 8.033, -5.717], [-2.026, 3.998, -5.726], [-2.055, 8.012, -5.672], [-2.006, 10.03, -4.14], [-6.018, 6.018, -4.14], [2.006, 6.018, -4.14], [-2.006, 2.006, -4.14], [-2.006, 6.018, -4.14], [0.0, 10.03, -2.588], [-4.012, 6.018, -2.588], [-4.012, 10.03, -2.588], [0.0, 2.006, -2.588], [0.0, 6.018, -2.588], [-4.012, 4.012, -1.294], [-4.012, 8.024, -1.294], [0.0, 0.0, -1.294], [0.0, 4.012, -1.294], [0.0, 8.024, -1.294], [-6.018, 4.012, 0.0], [2.006, 4.012, 0.0], [2.006, 8.024, 0.0], [-2.006, 4.012, 0.0], [-2.006, 8.024, 0.0], [-2.006, 10.03, 1.552], [-6.018, 6.018, 1.552], [2.006, 6.018, 1.552], [-2.006, 2.006, 1.552], [-2.006, 6.018, 1.552], [0.0, 10.03, 3.104], [-4.012, 6.018, 3.104], [-4.012, 10.03, 3.104], [0.0, 2.006, 3.104], [0.0, 6.018, 3.104], [-4.012, 4.012, 4.398], [-4.012, 8.024, 4.398], [0.0, 0.0, 4.398], [0.0, 4.012, 4.398], [0.0, 8.024, 4.398], [-6.004, 3.958, 5.665], [2.019, 4.077, 5.696], [1.984, 8.027, 5.68], [-2.019, 4.039, 5.717], [-2.012, 7.986, 5.712], [-5.862, 6.007, 7.112], [-2.042, 9.992, 7.252], [-2.123, 2.004, 7.23], [1.933, 6.082, 7.298], [-2.002, 6.02, 7.345], [0.072, 2.054, 8.474], [-4.053, 10.135, 8.8], [-0.085, 9.902, 8.861], [-4.029, 5.965, 8.882], [-0.013, 6.052, 8.976], [-7.848, 4.226, 9.9], [0.087, 3.869, 9.953], [-4.204, 8.101, 10.042], [-4.072, 3.866, 10.181], [-0.122, 8.015, 10.455], [-1.818, 0.992, 11.116], [-1.887, 3.296, 11.135], [-6.094, 7.933, 11.441], [-2.336, 8.234, 11.442], [-6.074, 4.258, 11.494], [0.73, 5.776, 12.311], [-2.705, 6.141, 12.476], [3.566, 8.036, 12.619], [-0.413, 10.186, 12.698], [-2.876, 10.205, 13.158], [-5.154, 6.117, 13.145], [0.95, 8.166, 13.188], [-1.086, 4.224, 13.199], [0.431, 2.242, 13.824], [-3.571, 4.153, 13.717], [-1.528, 8.154, 13.814], [2.63, 6.146, 13.809], [-4.088, 8.124, 14.282], [-2.026, 2.165, 14.415], [-6.039, 4.173, 14.454], [-0.083, 6.212, 14.532], [1.448, 4.177, 15.127], [-2.556, 6.164, 15.085], [3.474, 8.178, 15.091], [-0.525, 10.161, 15.144], [-5.075, 6.19, 15.711], [-3.033, 10.164, 15.713], [-1.058, 4.161, 15.744], [0.976, 8.186, 15.785], [-1.565, 8.162, 16.427], [2.476, 6.161, 16.422], [-3.574, 4.15, 16.391], [0.457, 2.164, 16.41], [-2.044, 2.158, 17.086], [-6.063, 4.164, 17.076], [-0.044, 6.182, 17.081], [-4.049, 8.178, 17.043], [-2.553, 6.176, 17.7], [1.464, 4.172, 17.681], [-0.535, 10.193, 17.745], [3.476, 8.189, 17.724], [0.96, 8.17, 18.407], [-3.057, 10.171, 18.387], [-1.05, 4.155, 18.376], [-5.065, 6.162, 18.363], [0.461, 2.161, 19.041], [-3.555, 4.166, 19.035], [2.464, 6.168, 19.024], [-1.547, 8.172, 19.037], [-0.036, 6.177, 19.687], [-4.053, 8.183, 19.663], [-2.048, 2.16, 19.688], [-6.062, 4.164, 19.685], [3.466, 8.162, 20.337], [-0.553, 10.172, 20.361], [1.455, 4.156, 20.358], [-2.558, 6.166, 20.336], [-5.049, 6.16, 20.971], [-1.063, 4.164, 20.983], [-3.044, 10.172, 20.993], [0.95, 8.177, 20.996]]}}], "notes_on_the_results": {"notes": ["in cells 1 and 2 the two interfaces together are rich in the semiconductor's anions, as the search could choose among a face's endings and add atoms; a real contact with fewer to draw on could have another barrier", "the search could add or remove atoms at the chemical potentials given, as if from a reservoir, and the interface energy includes what that gained; had the two crystals been their only source, with pure elements left over or the alloy's proportions shifted, the same cells would give 2.38 J/m², or less if those elements reacted in turn", "along (001) this ordered alloy is a stack of pure planes, and the search tried only three of each face's four endings, so which parent compound's layer meets the contact, and a surplus of up to a plane, may come from that limit or from only a slight preference"]}, "run_times": ["structure search with the learned potential PET-MAD, 4 runs (136 to 188 atoms): 471 to 958 s each on 16 vCPUs (AMD EPYC, Intel Xeon).", "r²SCAN relaxation in our DFT code, 2 runs (165 to 168 atoms): 273 to 376 s each on 16 vCPUs (AMD EPYC).", "r²SCAN single point in our DFT code (168 atoms): 890 s on 16 vCPUs (AMD EPYC).", "r²SCAN single point in our DFT code (165 atoms): 163 s on 16 vCPUs (AMD EPYC)."]}